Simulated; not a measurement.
{"formula": "Sr2IrCu", "space_group": "R3m", "property": "orbital make-up of the electronic states", "method": {"name": "r²SCAN+rVV10, with Löwdin's projections of the states", "program": "our DFT code", "known_error": "In our tests on 61 crystals, our DFT code and VASP agreed within 0.05 eV on a centre and 1 point on a share nine times in ten, but another choice of orbitals often changes a share by 10 to 60% of itself, and typically moves a centre by 0.1 eV, or by 0.3 for an early metal's d and 0.7 for a metal's p."}, "notes": ["Our DFT code projects the states on free atoms' orbitals, made orthogonal by Löwdin's method, and our own script averages over energy, so counts and shares are approximate.", "A shell's centre is the mean energy of the middle 80% of its filled states, over all its element's atoms, and its marks are the means around their 10% and 90% points. Its count includes its share of the bonds, so a formally empty shell has one too.", "Energies are from the Fermi level, and states are counted down to −12 eV. A shell may have gaps between its marks, so its centre is a mean and needn't be a level. Weight in a distant band can pull a mark far out, and the centre too.", "Densities of states are of both spins, and are converged to about 5%, except beside narrow peaks and in dips. Those at the Fermi level are averaged over about 0.1 eV, so beside a steep edge they take in its tail.", "The rest of the states lies in shells that aren't named, such as most elements' outer s, or in no orbital, as between the atoms. Most metals' empty p shells aren't projected on, so their neighbours' counts and shares take in part of that weight.", "The empty d shell of Sr is projected on for the shares, and not for the counts.", "The d shell of Sr is wide enough to take in part of the neighbours' states, so its weight at the Fermi level can be too high.", "These states are calculated without spin–orbit coupling, which would split Ir 5d."], "values": {"filled_shells": {"Ir 5d": {"electrons_per_atom": 8.7, "centre_eV": -1.91, "lower_mark_eV": -3.7, "upper_mark_eV": -0.7}, "Cu 3d": {"electrons_per_atom": 9.7, "centre_eV": -3.05, "lower_mark_eV": -3.8, "upper_mark_eV": -1.4}}, "states_at_the_fermi_level_per_eV_per_atom": null, "mean_states_per_eV_per_atom_in_ranges_from_the_fermi_level": {"−1.5 to 0 eV": 0.95, "−0.3 to 0 eV": 0.82, "0 to 0.3 eV": 0.22, "0 to 1.5 eV": 0.59}, "shares_at_the_fermi_level_percent": {"Ir 5d": 34, "Sr 4d": 29, "Cu 3d": 18, "the rest": 18}, "states_at_the_fermi_level_per_eV_per_atom_of_its_element": null}, "structure": {"cell": {"a": 4.248, "c": 23.401}, "sites": [["Sr", "3a", 0, 0, 0], ["Sr", "3a", 0, 0, 0.1667], ["Ir", "3a", 0, 0, 0.4166], ["Cu", "3a", 0, 0, 0.7501]], "relaxed_in": "r²SCAN+rVV10", "starting_structure": "a calculated one from the Alexandria database"}, "ground_state": {"method": "r²SCAN+rVV10", "program": "our DFT code", "energy_above_hull_meV_per_atom": 18, "magnetic_order": "none"}, "notes_on_the_results": {"notes": ["No value is given for the states at the Fermi level, since the states vary too steeply with energy there for an average to describe them.", "Within 1.5 eV of the Fermi level the density of states, per eV and atom and averaged over about 0.1 eV, is highest (2.05) at −0.95 eV. It stays above half of that from −1.18 to −0.78 eV. Within 1.5 eV of the Fermi level it is lowest (0.16) at +0.15 eV."]}, "run_times": {"this_property": ["Our DFT code, r²SCAN+rVV10 single point with density of states, 2 runs (4 atoms, 10×10×10 k-mesh, 18×18×18 k-mesh for the density of states): 21 to 30 s each on 16 vCPUs (AMD EPYC).", "Of these, the runs added for the analysis of the shells (methods run: r²SCAN+rVV10) used 8.0 vCPU-minutes.", "Of these, the runs added for the analysis of the Fermi level (methods run: r²SCAN+rVV10) used 5.6 vCPU-minutes.", "A calculation may also rest on runs that weren't added for it."]}}